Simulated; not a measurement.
{"formula": "Rb2KBiF6", "space_group": "Fm-3m", "property": "effective masses", "method": {"name": "r²SCAN without spin–orbit coupling or phonons, as the bare bands' conductivity masses, averaged over each edge's carriers at 300 K", "program": "The DFT code and BoltzTraP2 26.3.1"}, "notes": ["The distance to the next band is the least at one k-point, among the states within 0.1 eV of the edge.", "Spin–orbit coupling on its heavy atoms can change the masses markedly.", "Coordinates of k are in the reciprocal axes of the conventional cell.", "The remaining notes are on the crystal's structure and ground state.", "A real form can lie above another if it is made at high pressure or temperature. DFT can also misrank two forms, as r²SCAN puts rutile above anatase, and hcp Co above bcc.", "Without spin–orbit coupling, the gap in r²SCAN of a compound of Pb, Bi or Po can be far wider than the real one, as it is in PbTe and Bi₂Te₃.", "With spin–orbit coupling a gap in r²SCAN is usually too narrow, so it needn't be nearer the real one than the gap without."], "caution": "Some of these results are doubtful; see the notes after them.", "structure": {"cell": {"a": 9.486}, "sites": [["Rb", "8c", 0.25, 0.25, 0.25], ["K", "4a", 0, 0, 0], ["Bi", "4b", 0.5, 0.5, 0.5], ["F", "24e", 0.2633, 0, 0]], "relaxed_in": "r²SCAN", "starting_structure": "a measured one from the Crystallography Open Database"}, "values": {"electron_mass_mₑ": 3.5, "electron_density_of_states_mass_mₑ": 11, "effective_density_of_conduction_states_at_300_K_per_cm3": 8.8e+20, "conduction_bottom_at": "near k = (0.39, 0.06, 0.06)", "distance_to_the_next_conduction_band_eV": 0.5, "hole_mass_mₑ": 3.2, "hole_density_of_states_mass_mₑ": 6.8, "effective_density_of_valence_states_at_300_K_per_cm3": 4.4e+20, "valence_top_at": "L", "distance_to_the_next_valence_band_eV": 2.18}, "ground_state": {"method": "r²SCAN", "program": "dft", "energy_above_hull_meV_per_atom": 50, "magnetic_order": "none"}, "notes_on_the_results": {"notes": ["The remaining notes are on the crystal's structure and ground state.", "Another structure of this formula, one from Alexandria in space group P2_1/c, lies 43 meV per atom below the crystal."], "on_the_method": {"known_error": "We have no test on bands as narrow as its electrons' and holes', whose masses depend strongly on the functional, and whose real carriers often hop as small polarons."}}, "run_times": {"this_property": ["r²SCAN single point with band energies, 3 runs (10 atoms, 4×4×4 k-mesh): from 6 s (bands at 1 k-point) to 16 s (bands at 96 k-points) on 4 vCPUs (AMD EPYC), summing to 29 s.", "r²SCAN single point with band energies, 3 runs (10 atoms, 4×4×4 k-mesh): from 7 s (bands at 131 k-points) to 14 s (bands at 320 k-points) on 16 vCPUs (AMD EPYC), summing to 33 s.", "BoltzTraP2, band interpolation and Boltzmann transport (10 atoms, 2 bands, 203 irreducible k-points): 3 s on 4 vCPUs (Intel Xeon).", "Together these used 11 vCPU-minutes."]}}